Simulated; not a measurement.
{"formula": "Cs3MnZr7Cl20", "space_group": "R-3c", "property": "orbital make-up of the electronic states", "method": {"name": "r²SCAN+rVV10, with Löwdin's projections of the states", "program": "our DFT code", "known_error": "In our tests on 61 crystals, our DFT code and VASP agreed within 0.05 eV on a centre and 1 point on a share nine times in ten, but another choice of orbitals often changes a share by 10 to 60% of itself, and typically moves a centre by 0.1 eV, or by 0.3 for an early metal's d and 0.7 for a metal's p."}, "notes": ["Our DFT code projects the states on free atoms' orbitals, made orthogonal by Löwdin's method, and our own script averages over energy, so counts and shares are approximate.", "A shell's centre is the mean energy of the middle 80% of its filled states, over all its element's atoms, and its marks are the means around their 10% and 90% points. Its count includes its share of the bonds, so a formally empty shell has one too.", "Energies are from the valence-band top, and states are counted down to −12 eV, or −17 for Cs 5p, Zr 4d and Cl 3p. A shell may have gaps between its marks, so its centre is a mean and needn't be a level. Weight in a distant band can pull a mark far out, and the centre too.", "The shares of the highest filled and the lowest empty state are means over any states that are degenerate with them. Those within 0.3 eV can differ, since a flatter band nearby can outweigh that state.", "The rest of the states lies in shells that aren't named, such as most elements' outer s, or in no orbital, as between the atoms. Most metals' empty p shells aren't projected on, so their neighbours' counts and shares take in part of that weight.", "The empty d shell of Cs isn't projected on, so the other atoms' shares take in part of that weight.", "These states are calculated without spin–orbit coupling, which would split Cs 5p.", "The remaining notes are on the crystal's structure and ground state.", "The gap of a halide in r²SCAN+rVV10 is typically 25 to 35% too narrow, by our tests."], "structure": {"cell": {"a": 12.791, "c": 35.066}, "sites": [["Cs", "18d", 0.5, 0, 0], ["Mn", "6b", 0, 0, 0], ["Zr", "6a", 0, 0, 0.25], ["Zr", "36f", 0.0032, 0.1547, 0.0399], ["Cl", "12c", 0, 0, 0.1798], ["Cl", "18e", 0.1856, 0, 0.25], ["Cl", "18e", 0.6611, 0, 0.25], ["Cl", "36f", 0.0033, 0.1648, 0.9149], ["Cl", "36f", 0.0044, 0.4973, 0.1667]], "relaxed_in": "r²SCAN+rVV10", "starting_structure": "a calculated one from the Materials Project"}, "values": {"filled_shells": {"Cs 5p": {"electrons_per_atom": 6.0, "centre_eV": -8.66, "lower_mark_eV": -8.7, "upper_mark_eV": -8.2}, "Mn 3d": {"electrons_per_atom": 5.9, "centre_eV": -1.27, "lower_mark_eV": -1.8, "upper_mark_eV": -0.8}, "Zr 4d": {"electrons_per_atom": 2.7, "centre_eV": null, "lower_mark_eV": null, "upper_mark_eV": -0.1}, "Cl 3p": {"electrons_per_atom": 5.4, "centre_eV": -4.42, "lower_mark_eV": -5.6, "upper_mark_eV": -3.3}}, "shares_within_0.3_eV_of_the_valence_band_top_percent": {"Zr 4d": 78, "Cl 3p": 9, "Mn 3d": 1, "the rest": 12}, "shares_within_0.3_eV_of_the_conduction_band_bottom_percent": {"Zr 4d": 76, "Cl 3p": 18, "the rest": 6}, "shares_of_the_highest_filled_state_percent": {"Zr 4d": 75, "Cl 3p": 13, "the rest": 12}, "shares_of_the_lowest_empty_state_percent": {"Zr 4d": 78, "Cl 3p": 16, "the rest": 6}}, "ground_state": {"method": "r²SCAN+rVV10", "program": "our DFT code", "energy_above_hull_meV_per_atom": 3, "magnetic_order": "none"}, "notes_on_the_results": {"notes": ["Part of Zr 4d lies far down, among the s bands, which pull its lower mark down to −9.3 eV, and can pull its centre too, which comes out at −3.17 eV, so neither is given as a value.", "The highest energy at which Cs 5p holds most of the states is −8.53 eV, and the next band begins 2.55 eV above that."]}, "run_times": {"this_property": ["Our DFT code, r²SCAN+rVV10 single point with density of states (62 atoms, 3×3×3 k-mesh, 6×6×6 k-mesh for the density of states): 5.8 min on 16 vCPUs (AMD EPYC)."]}}